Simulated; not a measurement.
{"formula": "Sr2GdCu2RuO8", "space_group": "P4/mbm", "property": "Mössbauer parameters", "of": {"nucleus": "99Ru"}, "method": {"name": "r²SCAN", "program": "dft", "known_error": "In our tests its isomer shifts missed 11 measured ones by 0.06 mm/s on average, of a range of 1.9."}, "notes": ["The parameters are for atoms at rest. Velocities are for the γ ray of 89.4 keV. They are calculated without the U, on the structure and in the magnetic order that r²SCAN+U gave. The coupling is eQVzz, for the excited level's tabulated quadrupole moment Q of +231 mb (Stone, IAEA, INDC(NDS)-0833, 2021).", "The hyperfine field rests on the calculated magnetic order, leaves out its orbital and dipolar parts, which can be as large, and isn't given as a value. In our tests on two oxides, with parallel spins, it was 0.9 and 2.9 times the measured one.", "The isomer shift is against Ru metal, from the density at the nucleus by a straight line that is fitted to the measured shifts of 11 sites. Four of those are complex ions, which we calculated in salts of our own choice. We haven't compared this nucleus's calculated couplings with measured ones.", "Spin–orbit coupling is left out, which can move the gradients at and beside Gd. In our tests it moved some heavy elements' by next to nothing, and Bi's in Bi₂Se₃ by over half.", "The gradients are those of the magnetic state, whose order, uneven filling of the orbitals or slight distortion can give a site a gradient or an asymmetry that the structure's symmetry forbids.", "The gradient at Ru depends on how its open d shell is filled, which spin–orbit coupling, left out here, can change. In our tests on four salts of Fe with nearly degenerate d orbitals, the splittings were mostly 1.6 to 3 times too large.", "The remaining notes are on the crystal's structure and ground state.", "r²SCAN+U can choose the wrong magnetic order, or give one to a crystal that really has none."], "caution": "The crystal's structure or ground state is in some doubt; see the notes after the results.", "values": {"sites": {"Ru": {"isomer_shift_mm_per_s": -0.04, "quadrupole_coupling_mm_per_s": -0.99, "Vzz_1e21_V_per_m2": -12.8, "asymmetry": 0, "Vzz_axis": "along c (towards a neighbouring O)", "contact_hyperfine_field_T": null}}}, "structure": {"cell": {"a": 5.419, "c": 11.597}, "sites": [["Sr", "4f", 0, 0.5, 0.1945], ["Gd", "2c", 0, 0.5, 0.5], ["Cu", "4e", 0, 0, 0.3578], ["Ru", "2a", 0, 0, 0], ["O", "4e", 0, 0, 0.1662], ["O", "4g", 0.1902, 0.6902, 0], ["O", "8k", 0.2507, 0.7507, 0.3723]], "relaxed_in": "r²SCAN+U (U = 3 eV on Cu)", "starting_structure": "a calculated one from the Materials Project"}, "ground_state": {"method": "r²SCAN+U", "program": "dft", "energy_above_hull_meV_per_atom": 15, "magnetic_order": "antiferromagnetic", "kind_of_order_is_decided_in_this_method": false}, "notes_on_the_results": {"notes": ["At Ru the calculation gives a contact hyperfine field of size 50.6 T.", "By Löwdin's projections, Ru's d orbitals hold 6.00 electrons, and dxy + dx²−y² − (dxz + dyz)/2 − dz² is −0.07, with z along the axis of Vzz. These counts move charge from anions to cations, so they compare only between sites with like neighbours, and to about 0.03 electron. A positive imbalance makes Vzz more positive, but uneven p orbitals, which aren't counted, often outweigh it.", "The remaining notes are on the crystal's structure and ground state.", "Learned potentials relaxed some other structures of this formula and put them higher, and DFT didn't calculate them, so one may still be lower.", "The magnetic order is undecided, since the lowest states are too close to rank with confidence.", "The electrons with a U may settle in several states, and this is the lowest that a search found in this cell.", "The crystal comes out as a metal with its U, which suits insulators: a U favours moments, and an order of charges or orbitals that would open a gap can be missed.", "The ground state leaves out spin–orbit coupling, which is strong on Ru, and can change or remove the moments, and with them the order and any gap."]}, "run_times": {"this_property": ["r²SCAN single point, 3 runs (28 atoms, spin-polarised): from 2.2 min (32 k-points) to 15 min (294 k-points) on 16 vCPUs (AMD EPYC), summing to 27 min.", "r²SCAN single point with electric field gradients, 2 runs (28 atoms, spin-polarised): 6.3 min (192 k-points) and 8.5 min (294 k-points) on 16 vCPUs (AMD EPYC).", "Together these used 11 vCPU-hours."]}}